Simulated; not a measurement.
{"formula": "Mg2TeS", "space_group": "R3m", "property": "relaxed structure and formation energy", "method": {"name": "r²SCAN+rVV10", "program": "dft", "known_error": "On compounds with a large volume per atom in our tests, it missed measured formation enthalpies by 0.06 eV per atom and volumes by 1.7% on average. Its competing phases and elements may have used any of our builds. Put on one zero, their energies agreed within 0.13 meV per atom in nine of ten, but about one magnetic run in fifty ended in another state."}, "notes": ["A learned potential took the relaxation's first steps, and DFT finished it. No distortion of lower symmetry was looked for, except any that an order of spins or orbitals brings, so the crystal may be unstable against one.", "The values with spin–orbit coupling rest on a further run, with no atom moved. All the others leave it out.", "The hull is built from a list of measured and predicted phases of these elements, in the same method. Most of those were relaxed by a learned potential and then loosely by DFT, which in a few left the potential's cell as it was.", "A label such as Mg1 counts that element's sites, in the structure's order.", "The formation energy is relative to hcp Mg, trigonal Te and orthorhombic S₈.", "The relaxed crystal is itself among the listed phases, one from the Materials Project.", "The gap in r²SCAN+rVV10 is typically 20 to 30% too narrow, by our tests.", "With spin–orbit coupling a gap in r²SCAN+rVV10 is usually too narrow, so it needn't be nearer the real one than the gap without."], "structure": {"cell": {"a": 4.26, "c": 21.056}, "sites": [["Mg", "3a", 0, 0, 0], ["Mg", "3a", 0, 0, 0.4805], ["Te", "3a", 0, 0, 0.6124], ["S", "3a", 0, 0, 0.1159]], "relaxed_in": "r²SCAN+rVV10", "before_relaxation": {"source": "a calculated one from the Materials Project", "space_group": "R3m", "cell": {"a": 4.31, "c": 21.245}, "sites": [["Mg", "3a", 0, 0, 0], ["Mg", "3a", 0, 0, 0.4807], ["Te", "3a", 0, 0, 0.613], ["S", "3a", 0, 0, 0.1161]]}}, "values": {"formation_energy_eV_per_atom": -1.267, "energy_above_hull_meV_per_atom": 97, "cohesive_energy_eV_per_atom": 3.57, "band_gap_eV": 2.05, "gap_is_direct": true, "least_direct_gap_eV": 2.05, "density_g_per_cm3": 3.14, "volume_Å3_per_atom": 27.57, "magnetic_order": "none", "formation_energy_with_spin_orbit_eV_per_atom": -1.262, "band_gap_with_spin_orbit_eV": 1.78, "least_direct_gap_with_spin_orbit_eV": 1.78, "dimensions_of_bonding": 3, "is_polar": true, "nearest_neighbours_Å": {"Mg–S": 2.44, "Mg–Te": 2.71}, "neighbours": {"Mg1": "1 S at 2.44 Å and 3 Te at 2.71 Å [MgSTe₃ tetrahedron, angles 104 to 115°]", "Mg2": "3 S at 2.55 Å and 1 Te at 2.78 Å [MgS₃Te tetrahedron, angles 105 to 114°]", "Te": "4 Mg (3 at 2.71 and 1 at 2.78 Å)", "S": "4 Mg (1 at 2.44 and 3 at 2.55 Å)"}, "shortest_distances_of_other_pairs_Å": {"Mg–Mg": 3.96}, "lowest_mixture_of_other_formulas": [{"formula": "MgS", "space_group": "Fm-3m", "share_of_atoms": 0.5, "formation_energy_eV_per_atom": -1.699, "structure_is_from": "the Materials Project"}, {"formula": "MgTe", "space_group": "P6_3mc", "share_of_atoms": 0.5, "formation_energy_eV_per_atom": -1.029, "structure_is_from": "the Materials Project"}], "energy_above_that_mixture_meV_per_atom": 97}, "notes_on_the_results": {"notes": ["Through its 3 Te and 1 S, Mg1 shares corners with 12 Mg (Mg–S/Te–Mg 104 to 115°). Through its 1 Te and 3 S, Mg2 shares corners with 12 Mg (Mg–S/Te–Mg 105 to 115°).", "Another structure of this formula, one from Alexandria in space group I-42d, lies 42 meV per atom below the crystal. That structure has a formation energy of −1.309 eV per atom and 27.5 Å³ per atom, and is listed with 8 atoms in its primitive cell. On its own mesh of k-points, that structure's gap is 3.1 eV in r²SCAN+rVV10.", "No moments survive from a start with parallel spins.", "The band gap is direct, at Γ."]}, "run_times": {"relaxation_and_ground_state": ["The learned potential PET-MAD, first guess at the structure, which DFT may not use (4 atoms): 12 s on 4 vCPUs (Intel Xeon).", "r²SCAN+rVV10 single point, 3 runs (4 atoms): from 5 s (64 k-points) to 10 s (392 k-points) on 4 vCPUs (AMD EPYC), summing to 25 s.", "r²SCAN+rVV10 relaxation (4 atoms, 108 k-points, 4 steps): 7 s on 4 vCPUs (AMD EPYC).", "r²SCAN+rVV10 single point with band energies, 2 runs (4 atoms, 108 k-points): 4 s (bands at 3 k-points) and 8 s (bands at 68 k-points) on 4 vCPUs (AMD EPYC).", "r²SCAN+rVV10+SOC single point with band energies (4 atoms, 64 k-points, bands at 7 k-points): 8 s on 4 vCPUs (AMD EPYC).", "r²SCAN+rVV10+SOC single point with band energies (4 atoms, 64 k-points, with a search for the band edges over many further k-points): 7 s on 16 vCPUs (AMD EPYC).", "Together these used 6.1 vCPU-minutes."]}}